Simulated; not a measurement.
{"formula": "Ba3Fe2RuO9", "space_group": "P6_3mc", "property": "electric field gradients and quadrupole couplings", "method": {"name": "r²SCAN+U (U = 2.5 eV on Fe)", "program": "dft", "known_error": "In our tests on 74 crystals, none a known magnet or with a U, 83 quadrupole couplings lay typically 10% from the measured ones, but small ones can be far off, and in four salts with nearly degenerate d orbitals Fe's Mössbauer splittings were mostly 1.6 to 3 times too large."}, "notes": ["The gradients are for atoms at rest. Vzz is the tensor's principal value of largest size. A coupling is the size of eQVzz/h, for the isotope's tabulated quadrupole moment Q (Stone, IAEA, INDC(NDS)-0833, 2021). A site's number counts its element's sites in the structure's order.", "The gradients are those of the magnetic state, whose order, uneven filling of the orbitals or slight distortion can give a site a gradient or an asymmetry that the structure's symmetry forbids. Where it makes a site's atoms differ, the largest is given. An NQR line leaves out the hyperfine field of that order, which would split it.", "The remaining notes are on the crystal's structure and ground state.", "r²SCAN+U can choose the wrong magnetic order, or give one to a crystal that really has none."], "caution": "The crystal's structure or ground state is in some doubt; see the notes after the results.", "values": {"sites": {"Ba1": {"Vzz_1e21_V_per_m2": -0.87, "asymmetry": 0.0, "isotope": "137Ba", "quadrupole_coupling_size_MHz": 4.95, "highest_NQR_line_MHz": 2.47}, "Ba2": {"Vzz_1e21_V_per_m2": 6.18, "asymmetry": 0.0, "isotope": "137Ba", "quadrupole_coupling_size_MHz": 35.3, "highest_NQR_line_MHz": 17.6}, "Ba3": {"Vzz_1e21_V_per_m2": -2.11, "asymmetry": 0.0, "isotope": "137Ba", "quadrupole_coupling_size_MHz": 12.1, "highest_NQR_line_MHz": 6.03}, "Fe1": {"Vzz_1e21_V_per_m2": 2.29, "asymmetry": 0.0}, "Fe2": {"Vzz_1e21_V_per_m2": 2.14, "asymmetry": 0.0}, "Ru": {"Vzz_1e21_V_per_m2": -6.64, "asymmetry": 0.0, "isotope": "101Ru", "quadrupole_coupling_size_MHz": 73.8, "highest_NQR_line_MHz": 22.1}, "O1": {"Vzz_1e21_V_per_m2": 6.07, "asymmetry": 0.41, "Vzz_axis": "towards a neighbouring Ru", "isotope": "17O", "quadrupole_coupling_size_MHz": 3.76, "highest_NQR_line_MHz": 1.09}, "O2": {"Vzz_1e21_V_per_m2": 6.11, "asymmetry": 0.08, "Vzz_axis": "towards a neighbouring Fe", "isotope": "17O", "quadrupole_coupling_size_MHz": 3.78, "highest_NQR_line_MHz": 1.13}, "O3": {"Vzz_1e21_V_per_m2": 5.0, "asymmetry": 0.75, "Vzz_axis": "towards a neighbouring Ru", "isotope": "17O", "quadrupole_coupling_size_MHz": 3.09, "highest_NQR_line_MHz": 0.853}}}, "structure": {"cell": {"a": 5.742, "c": 14.094}, "sites": [["Ba", "2a", 0, 0, 0], ["Ba", "2b", "1/3", "2/3", 0.1564], ["Ba", "2b", "1/3", "2/3", 0.8409], ["Fe", "2a", 0, 0, 0.2418], ["Fe", "2b", "1/3", "2/3", 0.6044], ["Ru", "2b", "1/3", "2/3", 0.4091], ["O", "6c", 0.1711, 0.8289, 0.3352], ["O", "6c", 0.1657, 0.8343, 0.6698], ["O", "6c", 0.485, 0.515, 0.4956]], "relaxed_in": "r²SCAN+U (U = 2.5 eV on Fe)", "starting_structure": "a guess, made by putting other elements into another crystal's structure, and relaxing or resizing it with learned potentials"}, "ground_state": {"method": "r²SCAN+U", "program": "dft", "energy_above_hull_meV_per_atom": 0, "magnetic_order": "antiferromagnetic", "kind_of_order_is_decided_in_this_method": false}, "notes_on_the_results": {"notes": ["By Löwdin's projections, O1's p orbital along the axis of Vzz holds 1.57 electrons, and the two across it 1.68 each on average; O2's p orbital along the axis of Vzz holds 1.62 electrons, and the two across it 1.73 each on average; O3's p orbital along the axis of Vzz holds 1.55 electrons, and the two across it 1.68 each on average. These counts move charge from anions to cations, so they compare only between sites with like neighbours, and to about 0.03 electron. In our tests an imbalance of under 0.2 electron followed the gradient poorly.", "At Ba1, Ba2, Ba3, Fe1, Fe2 and Ru, a coarser mesh of k-points may change the gradient by up to a quarter, or by 0.04 × 10²¹ V/m² where it is small.", "The remaining notes are on the crystal's structure and ground state.", "The magnetic order is undecided, since the lowest states are too close to rank with confidence.", "Against the structure on which the magnetic orders were first compared, the lowest one's relaxation shifts atoms by up to 0.06 Å.", "The electrons with a U may settle in several states, and this is the lowest that a search found in this cell.", "The ground state's Fermi level lies about 0.1 eV below a gap of about 0.7 eV, with 2 holes between them for every 30 atoms.", "The crystal comes out as a metal with its U, which suits insulators: a U favours moments, and an order of charges or orbitals that would open a gap can be missed.", "The ground state leaves out spin–orbit coupling, which is strong on Ru, and can change or remove the moments, and with them the order and any gap."]}, "run_times": {"this_property": ["r²SCAN+U single point with electric field gradients, 2 runs (30 atoms, spin-polarised): 60 s (147 k-points) and 1.9 min (324 k-points) on 16 vCPUs (AMD EPYC).", "r²SCAN+U single point (30 atoms, 324 k-points, spin-polarised): 2.5 min on 16 vCPUs (AMD EPYC).", "Together these used 86 vCPU-minutes."]}}